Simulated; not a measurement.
{"formula": "Tl3YAc2S6", "space_group": "C2/m", "property": "relaxed structure and formation energy", "method": {"name": "r²SCAN+rVV10", "program": "our DFT code", "known_error": "On compounds with a large volume per atom in our tests, it missed measured formation enthalpies by 0.06 eV per atom and volumes by 1.7% on average."}, "notes": ["A learned potential took the relaxation's first steps, and DFT finished it. No distortion of lower symmetry was looked for, except any that an order of spins or orbitals brings, so the crystal may be unstable against one.", "The values with spin–orbit coupling rest on a further run, with no atom moved. All the others leave it out. In our tests on six compounds, our DFT code and VASP differed by 0.01 eV per atom on average in the coupling's effect on the formation energy.", "The hull is built from a list of measured and predicted phases of these elements, in the same method. Most of those were relaxed by a learned potential and then loosely by DFT, which in a few left the potential's cell as it was.", "In our tests the cohesive energies of 22 transition metals missed by 0.4 eV per atom on average, and a compound carries its elements' errors in proportion.", "Without spin–orbit coupling, which lowers free atoms of Tl, Pb, Bi and Po, the cohesive energy is too high.", "A label such as Tl1 counts that element's sites, in the structure's order.", "Our list of phases has no other structure of this formula, so none was compared.", "Actinium has no stable isotope, so this crystal is radioactive.", "The gap in r²SCAN+rVV10 is typically 20 to 30% too narrow, by our tests."], "values": {"formation_energy_eV_per_atom": -1.715, "energy_above_hull_meV_per_atom": 44, "cohesive_energy_eV_per_atom": 4.84, "band_gap_eV": 2.14, "gap_is_direct": false, "least_direct_gap_eV": 2.37, "density_g_per_cm3": 6.41, "volume_Å3_per_atom": 29.1, "magnetic_order": "none", "formation_energy_with_spin_orbit_eV_per_atom": -1.674, "band_gap_with_spin_orbit_eV": 2.07, "least_direct_gap_with_spin_orbit_eV": 2.23, "dimensions_of_bonding": 3, "is_polar": false, "nearest_neighbours_Å": {"Y–S": 2.77, "Ac–S": 2.97, "Tl–S": 3.19}, "neighbours": {"Tl1": "6 S (4 at 3.22 and 2 at 3.36 Å) [TlS₆ octahedron, angles 77 to 103°]", "Tl2": "6 S (2 at 3.19, 2 at 3.22 and 2 at 3.40 Å) [TlS₆ octahedron, angles 77 to 99°]", "Y": "6 S (4 at 2.77 and 2 at 2.80 Å) [YS₆ octahedron]", "Ac": "6 S (4 at 2.97 and 2 at 2.99 Å) [AcS₆ octahedron, angles 80 to 96°]", "S1": "1 Y at 2.80 Å, 2 Ac at 2.99 Å and 3 Tl (2 at 3.19 and 1 at 3.36 Å)", "S2": "1 Y at 2.77 Å, 2 Ac at 2.97 Å and 3 Tl (2 at 3.22 and 1 at 3.40 Å)"}, "lowest_mixture_of_other_formulas": [{"formula": "TlAc5S8", "space_group": "I-4", "share_of_atoms": 0.467, "formation_energy_eV_per_atom": -2.343, "structure_is_by_analogy": true}, {"formula": "Tl3YS3", "space_group": "P2_1/m", "share_of_atoms": 0.467, "formation_energy_eV_per_atom": -1.178, "structure_is_from": "Alexandria"}, {"formula": "TlYS2", "space_group": "R-3m", "share_of_atoms": 0.067, "formation_energy_eV_per_atom": -1.736, "structure_is_from": "the Materials Project"}], "energy_above_that_mixture_meV_per_atom": 44}, "structure": {"cell": {"a": 7.412, "b": 12.804, "c": 7.758, "beta": 108.44}, "sites": [["Tl", "2a", 0, 0, 0], ["Tl", "4g", 0, 0.3335, 0], ["Y", "2d", 0, 0.5, 0.5], ["Ac", "4h", 0, 0.1667, 0.5], ["S", "4i", 0.2584, 0, 0.7137], ["S", "8j", 0.2253, 0.3441, 0.7074]], "relaxed_in": "r²SCAN+rVV10", "before_relaxation": {"source": "a calculated one from the Alexandria database", "space_group": "C2/m", "cell": {"a": 7.462, "b": 12.901, "c": 7.86, "beta": 108.36}, "sites": [["Tl", "2a", 0, 0, 0], ["Tl", "4g", 0, 0.3351, 0], ["Y", "2d", 0, 0.5, 0.5], ["Ac", "4h", 0, 0.1669, 0.5], ["S", "4i", 0.2557, 0, 0.7093], ["S", "8j", 0.2251, 0.3435, 0.7044]]}}, "notes_on_the_results": {"notes": ["Through its 6 S, each Tl shares edges with 6 Tl, 2 Y and 4 Ac, and corners with 2 Y and 4 Ac. Through its 6 S, Y shares edges with 6 Tl and 6 Ac, and corners with 6 Tl. Through its 6 S, Ac shares edges with 6 Tl, 3 Y and 3 Ac, and corners with 6 Tl.", "The formation energy is relative to hcp Tl, hcp Y (ferromagnetic in r²SCAN+rVV10, unlike the real metal; the moments lower that metal by about 40 meV per Y atom), fcc Ac and orthorhombic S₈.", "No moments survive from a start with parallel spins.", "The band gap is indirect, from the zone-boundary point k = (0, 0, 0.5) to a point near k = (0.33, 1, −0.42). The least direct gap lies at the zone-boundary point k = (0, 0, 0.5). Here k is in the reciprocal axes of the conventional cell."]}, "run_times": {"relaxation_and_ground_state": ["The learned potential PET-MAD, first guess at the structure, which DFT may not use (12 atoms): 11 s on 4 vCPUs (AMD EPYC).", "Our DFT code, r²SCAN+rVV10 single point, 2 runs (12 atoms, 3×3×3 k-mesh): 42 s and 89 s (spin-polarised) on 4 vCPUs (Intel Xeon).", "Our DFT code, r²SCAN+rVV10 relaxation, 2 runs (12 atoms): 28 s (5×5×5 k-mesh, 2 steps) and 86 s (3×3×3 k-mesh, 10 steps) on 16 vCPUs (AMD EPYC).", "Our DFT code, r²SCAN+rVV10 single point with band energies (12 atoms, 3×3×3 k-mesh, bands at 70 k-points): 10 s on 16 vCPUs (AMD EPYC).", "Our DFT code, r²SCAN+rVV10 single point with band energies (12 atoms, 3×3×3 k-mesh, bands at 16 k-points): 49 s on 4 vCPUs (Intel Xeon).", "Our DFT code, r²SCAN+rVV10+SOC single point with band energies (12 atoms, 3×3×3 k-mesh, bands at 12 k-points): 70 s on 16 vCPUs (Intel Xeon).", "Together these used 64 vCPU-minutes."]}}